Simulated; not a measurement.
{"formula": "CaAuF4", "space_group": "I4/mcm", "property": "orbital make-up of the electronic states", "method": {"name": "r²SCAN, with Löwdin's projections of the states", "program": "our DFT code", "known_error": "In our tests on 61 crystals, our DFT code and VASP agreed within 0.05 eV on a centre and 1 point on a share nine times in ten, but another choice of orbitals often changes a share by 10 to 60% of itself, and typically moves a centre by 0.1 eV, or by 0.3 for an early metal's d and 0.7 for a metal's p."}, "notes": ["Our DFT code projects the states on free atoms' orbitals, made orthogonal by Löwdin's method, and our own script averages over energy, so counts and shares are approximate.", "A shell's centre is the mean energy of the middle 80% of its filled states, over all its element's atoms, and its marks are the means around their 10% and 90% points. Its count includes its share of the bonds, so a formally empty shell has one too.", "What a shell has below the lowest energy that is counted, as in the 2s bands of N, O and F, is left out, so its count can be short.", "Energies are from the valence-band top, and states are counted down to −12 eV. A shell may have gaps between its marks, so its centre is a mean and needn't be a level. Weight in a distant band can pull a mark far out, and the centre too.", "The shares of the highest filled and the lowest empty state are means over any states that are degenerate with them. Those within 0.3 eV can differ, since a flatter band nearby can outweigh that state.", "The rest of the states lies in shells that aren't named, such as most elements' outer s, or in no orbital, as between the atoms. Most metals' empty p shells aren't projected on, so their neighbours' counts and shares take in part of that weight.", "The empty d shell of Ca is projected on for the shares, and not for the counts.", "The d shell of Ca is wide enough to take in part of the neighbours' states, so its weight in the filled states can be too high.", "These states are calculated without spin–orbit coupling, which would split Au 5d.", "The remaining notes are on the crystal's structure and ground state.", "With spin–orbit coupling a gap in r²SCAN is usually too narrow, so it needn't be nearer the real one than the gap without.", "r²SCAN can choose the wrong magnetic order, or give one to a crystal that really has none."], "caution": "The crystal's structure or ground state is in some doubt; see the notes after the results.", "structure": {"cell": {"a": 5.525, "c": 11.099}, "sites": [["Ca", "4a", 0, 0, 0.25], ["Au", "4d", 0, 0.5, 0], ["F", "16l", 0.1859, 0.6859, 0.1388]], "relaxed_in": "r²SCAN", "starting_structure": "a calculated one from the Alexandria database"}, "values": {"filled_shells": {"Au 5d": {"electrons_per_atom": 9.2, "centre_eV": -2.49, "lower_mark_eV": -5.5, "upper_mark_eV": -1.0}, "F 2p": {"electrons_per_atom": 5.7, "centre_eV": -4.06, "lower_mark_eV": -5.7, "upper_mark_eV": -2.2}}, "shares_within_0.3_eV_of_the_valence_band_top_percent": {"Au 5d": 53, "F 2p": 43, "Ca 3d": 1, "the rest": 3}, "shares_within_0.3_eV_of_the_conduction_band_bottom_percent": {"Au 5d": 63, "F 2p": 32, "Ca 3d": 1, "the rest": 4}, "shares_of_the_highest_filled_state_percent": {"Au 5d": 53, "F 2p": 44, "Ca 3d": 1, "the rest": 3}, "shares_of_the_lowest_empty_state_percent": {"Au 5d": 63, "F 2p": 31, "Ca 3d": 2, "the rest": 4}}, "ground_state": {"method": "r²SCAN", "program": "our DFT code", "energy_above_hull_meV_per_atom": 63, "magnetic_order": "antiferromagnetic"}, "notes_on_the_results": {"notes": ["The remaining notes are on the crystal's structure and ground state.", "Without a U, the gap in r²SCAN of a compound with moments on an open d shell can be several times too narrow."]}, "run_times": {"this_property": ["Our DFT code, r²SCAN single point with density of states, 2 runs (24 atoms, 75 k-points, 500-point k-mesh for the density of states, spin-polarised): 45 to 50 s each on 16 vCPUs (AMD EPYC).", "Of these, the runs added for the analysis of the shells (methods run: r²SCAN) used 13 vCPU-minutes.", "Of these, the runs added for the analysis of the band edges (methods run: r²SCAN) used 12 vCPU-minutes.", "A calculation may also rest on runs that weren't added for it."]}}